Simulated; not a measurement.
{"formula": "CuCoF4", "space_group": "I4/mcm", "property": "orbital make-up of the electronic states", "method": {"name": "r²SCAN+U (U = 2.3 eV on Co), with Löwdin's projections of the states", "program": "our DFT code", "known_error": "In our tests on eleven compounds of Cr to Ni, VASP's U, which acts on other orbitals than our DFT code's, gave the d states 1 to 9 points more of the valence edge, in one made the lowest empty state another band's, and moved the d states' centre up by up to 0.4 eV and the anion's p down by up to 0.6 in the five where those were compared, while another choice of orbitals often changes a share by 10 to 60% of itself."}, "notes": ["Our DFT code projects the states on free atoms' orbitals, made orthogonal by Löwdin's method, and our own script averages over energy, so counts and shares are approximate.", "A shell's centre is the mean energy of the middle 80% of its filled states, over all its element's atoms, and its marks are the means around their 10% and 90% points. Its count includes its share of the bonds, so a formally empty shell has one too.", "What a shell has below the lowest energy that is counted, as in the 2s bands of N, O and F, is left out, so its count can be short.", "Energies are from the valence-band top, and states are counted down to −12 eV. A shell may have gaps between its marks, so its centre is a mean and needn't be a level. Weight in a distant band can pull a mark far out, and the centre too.", "The U lowers the filled states of the shell that it acts on and raises the empty ones, so these figures depend on its size.", "The shares of the highest filled and the lowest empty state are means over any states that are degenerate with them. Those within 0.3 eV can differ, since a flatter band nearby can outweigh that state.", "The rest of the states lies in shells that aren't named, such as most elements' outer s, or in no orbital, as between the atoms. Most metals' empty p shells aren't projected on, so their neighbours' counts and shares take in part of that weight.", "The remaining notes are on the crystal's structure and ground state.", "r²SCAN+U can choose the wrong magnetic order, or give one to a crystal that really has none."], "caution": "The crystal's structure or ground state is in some doubt; see the notes after the results.", "structure": {"cell": {"a": 5.041, "c": 9.966}, "sites": [["Cu", "4d", 0, 0.5, 0], ["Co", "4a", 0, 0, 0.25], ["F", "16l", 0.1948, 0.6948, 0.1316]], "relaxed_in": "r²SCAN+U (U = 2.3 eV on Co)", "starting_structure": "a calculated one from the Alexandria database"}, "values": {"filled_shells": {"Cu 3d": {"electrons_per_atom": 9.1, "centre_eV": -1.61, "lower_mark_eV": -4.8, "upper_mark_eV": -0.4}, "Co 3d": {"electrons_per_atom": 7.1, "centre_eV": -2.35, "lower_mark_eV": -5.3, "upper_mark_eV": -0.4}, "F 2p": {"electrons_per_atom": 5.7, "centre_eV": -3.97, "lower_mark_eV": -5.9, "upper_mark_eV": -1.6}}, "shares_within_0.3_eV_of_the_valence_band_top_percent": {"Cu 3d": 44, "Co 3d": 36, "F 2p": 17, "the rest": 2}, "shares_within_0.3_eV_of_the_conduction_band_bottom_percent": {"Cu 3d": 74, "F 2p": 23, "Co 3d": 1, "the rest": 3}, "shares_of_the_highest_filled_state_percent": {"Cu 3d": 75, "F 2p": 22, "the rest": 3}, "shares_of_the_lowest_empty_state_percent": {"Cu 3d": 77, "F 2p": 20, "the rest": 3}, "other_spins_edge_below_the_valence_band_top_eV": 0.03, "other_spins_edge_above_the_conduction_band_bottom_eV": 2.46, "top_and_bottom_have_opposite_spins": false}, "ground_state": {"method": "r²SCAN+U", "program": "our DFT code", "energy_above_hull_meV_per_atom": 45, "magnetic_order": "ferrimagnetic"}, "notes_on_the_results": {"notes": ["The remaining notes are on the crystal's structure and ground state.", "Another structure of this formula, one from OQMD in space group Cmmm, lies 26 meV per atom below the crystal.", "The electrons with a U may settle in several states, and this is the lowest that a search found in this cell.", "The crystal has moments on Cu, which has no U, and in our tests on such compounds the gap in r²SCAN+U was typically a third of HSE06's."]}, "run_times": {"this_property": ["Our DFT code, r²SCAN+U single point with density of states (12 atoms, 6×6×6 k-mesh, 13×13×13 k-mesh for the density of states, spin-polarised): 36 s on 16 vCPUs (AMD EPYC)."]}}